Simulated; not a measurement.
{"formula": "BaBe2N2", "space_group": "I4/mcm", "property": "band gap under pressure", "method": {"name": "r²SCAN, from cells of slightly less and more volume with the shape and atoms relaxed, at 0 K", "program": "dft", "known_error": "In our tests of r²SCAN on nine mostly stiff crystals without moments, the gap's dE/d ln V was on average 1.0 eV from the measured one and its dE/dP 7 meV per GPa, though a soft crystal's error per GPa can be many times that."}, "notes": ["The remaining notes are on the crystal's structure and ground state.", "The gap in r²SCAN is typically 20 to 30% too narrow, by our tests."], "values": {"gap_slope_with_pressure_meV_per_GPa": 13.0, "gap_slope_with_log_volume_eV": -1.27, "least_direct_gap_slope_with_log_volume_eV": -1.52, "hydrostatic_bulk_modulus_GPa": 97.5}, "structure": {"cell": {"a": 5.645, "c": 8.434}, "sites": [["Ba", "4a", 0, 0, 0.25], ["Be", "8h", 0.1283, 0.6283, 0], ["N", "8h", 0.3337, 0.8337, 0]], "relaxed_in": "r²SCAN", "starting_structure": "a calculated one from the Materials Project"}, "ground_state": {"method": "r²SCAN", "program": "dft", "energy_above_hull_meV_per_atom": 0, "band_gap_eV": 1.59, "magnetic_order": "none"}, "notes_on_the_results": {"notes": ["With 2% less and more volume (steps of 0.02 in ln V), and the shape and atoms relaxed, the pressure changes by +2.03 and −1.87 GPa, which is a bulk modulus of 97.5 GPa. Each 1% of volume changes a by 0.22% and c by 0.57%.", "The r²SCAN gap changes by +25 meV when squeezed and by −25 meV when stretched, so dE/d ln V is −1.27 eV and dE/dP is 13.0 meV per GPa.", "The least direct gap changes by +30 meV when squeezed and by −31 meV when stretched, so its dE/d ln V is −1.52 eV and its dE/dP is 15.6 meV per GPa."]}, "run_times": {"this_property": ["r²SCAN relaxation in a fixed cell, 5 runs (10 atoms, 7×7×7 k-mesh): from 4 s (1 step) to 9 s (4 steps) on 16 vCPUs (AMD EPYC), summing to 31 s.", "r²SCAN single point with band energies, 3 runs (10 atoms, 75 k-points, bands at 41 k-points): 7 s each on 4 vCPUs (AMD EPYC), summing to 21 s.", "Together these used 9.7 vCPU-minutes."]}}